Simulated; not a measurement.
{"formula": "CdIn2Te4", "space_group": "I-4", "property": "an insulator's quasiparticle gap, with spin–orbit coupling", "method": {"name": "G₀W₀ with spin–orbit coupling, starting from the crystal as relaxed in r²SCAN+rVV10", "program": "dft", "run_in": "G₀W₀ with spin–orbit coupling", "as_run": ["G₀W₀ from r²SCAN, by the DFT code, on the structure that r²SCAN+rVV10 relaxed in the DFT code, with the screening's full dependence on frequency and without phonons. Each band edge is then moved as spin–orbit coupling moves it in r²SCAN."], "by_quantity": ["band gap, least direct gap: G₀W₀ from r²SCAN, plus r²SCAN's shift by spin–orbit coupling"], "in_general": "One step of many-body perturbation theory corrects the band edges, usually r²SCAN's. With elements beyond Ni, each then moves as spin–orbit coupling moves it in r²SCAN. Excitons and phonons are left out. On 23 heavy-atom crystals it missed measured gaps by 0.2 eV on average and 0.9 at worst, mostly too wide. Beyond those, CsF's was 0.8 too narrow. Copper's filled d levels make gaps about 1 eV too narrow, probably partly because our basis is incomplete. The DFT code calculates the quasiparticle levels, and r²SCAN's with and without the coupling. Our own scripts extrapolate the first in plane waves and k-points, interpolate them onto the crystal's denser bands, and add the coupling's effect.", "caveats": ["No parameter was fitted to measurement, but r²SCAN is G₀W₀'s usual start here because it came nearest to measured gaps in tests, which may have included this crystal."]}, "notes": ["G₀W₀ from r²SCAN, by the DFT code, on the structure that r²SCAN+rVV10 relaxed in the DFT code, with the screening's full dependence on frequency and without phonons. Each band edge is then moved as spin–orbit coupling moves it in r²SCAN."], "values": {"band_gap_by_G₀W₀_plus_r²SCAN's_shift_by_spin–orbit_coupling_in_eV": 1.6, "least_direct_gap_by_G₀W₀_plus_r²SCAN's_shift_by_spin–orbit_coupling_in_eV": 1.6, "excess_of_the_least_direct_gap_over_the_band_gap_by_G₀W₀_plus_r²SCAN's_shift_by_spin–orbit_coupling_in_eV": 0}, "structure": {"cell": {"a": 6.292, "c": 12.475}, "sites": [["Cd", "2a", 0, 0, 0], ["In", "2b", 0, 0, 0.5], ["In", "2c", 0, 0.5, 0.25], ["Te", "8g", 0.2236, 0.2721, 0.6376]], "relaxed_in": "r²SCAN+rVV10", "starting_structure": "a measured one from the Crystallography Open Database"}, "notes_on_the_results": {"notes": ["Band gap in G₀W₀, with spin–orbit coupling: 1.60 eV, direct, at Γ. Without the coupling the band gap is 1.87 eV. The steps and the error that follow are of that gap.", "In r²SCAN without rVV10, G₀W₀'s two edge states lie 1.37 eV apart. With bare exact exchange in place of r²SCAN's exchange and correlation they would lie 6.3 eV apart, so screening takes back 4.4 eV. The quasiparticles' weights Z are 0.77 at the top and 0.79 at the bottom.", "Convergence: 64 k-points, with the screening and the empty bands cut off at 100 eV, give an unconverged 1.84 eV. Extrapolating the mesh, from 32 and 64 points, changes that by +0.01 eV. Extrapolating the basis, by runs with harder PAW files and cutoffs of up to 260 eV on a coarser mesh, and by a remainder that is fitted to higher cutoffs in small cells, changes it by +0.02 eV. The numerical error is about ±0.05 eV, mostly from the basis."], "on_the_method": {"caveats": ["The numerical error is about ±0.05 eV, mostly from the basis."], "uncertainty_of_the_calculation": {"band gap": "0.05 eV"}}}, "run_times": {"this_calculation": ["G₀W₀@r²SCAN quasiparticle energies with their ground state, 3 runs (7 atoms): from 17 s (32 k-points, 616 bands, 100 eV screening cutoff) to 40 s (4 k-points, 2,413 bands, 260 eV screening cutoff) on 16 vCPUs (AMD EPYC), summing to 89 s.", "G₀W₀@r²SCAN quasiparticle energies with their ground state, 3 runs (7 atoms, 4 k-points): from 13 s (616 bands, 100 eV screening cutoff) to 39 s (1,251 bands, 165 eV screening cutoff) on 4 vCPUs (Intel Xeon), summing to 74 s.", "r²SCAN+rVV10 single point with band energies (7 atoms, 36 k-points, bands at 9 k-points): 10 s on 4 vCPUs (Intel Xeon).", "r²SCAN single point, 2 runs (7 atoms): 8 s (36 k-points) and 15 s (144 k-points) on 4 vCPUs (Intel Xeon).", "r²SCAN single point with band energies, 2 runs (7 atoms, 36 k-points): 8 s (bands at 3 k-points) and 20 s (bands at 49 k-points) on 4 vCPUs (Intel Xeon).", "r²SCAN+SOC single point with band energies (7 atoms, 36 k-points, with a search for the band edges over many further k-points): 12 s on 16 vCPUs (AMD EPYC).", "Together these used 36 vCPU-minutes."]}}